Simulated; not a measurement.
{"formula": "GdScO3", "space_group": "Pnma", "property": "the electronic and static permittivities, Born charges and optical vibrations at Γ", "method": {"name": "the dielectric response, starting from the crystal as relaxed in BLYP", "program": "our DFT code", "run_in": "BLYP", "as_run": ["Our DFT code calculated the response to a field and the vibrations at Γ by perturbation theory in BLYP, for the relaxed crystal, in its magnetic order."], "by_quantity": ["birefringence: BLYP, of the electrons alone, at long wavelengths; in size", "refractive index: BLYP, of the electrons alone, at long wavelengths"], "in_general": "Perturbation theory gives the electronic permittivity and, except in most magnets, the Born charges. Where it can't take the ground state's functional, another stands in. Harmonic vibrations give the ions' part. Against measurements, r²SCAN's electronic permittivity was typically 5% off (HSE06's 2%), at worst 31% high or 66% low, and the top frequency 3%. Across 120 crystals, r²SCAN's static permittivity was typically 4% off below 20, and 21% above. Our DFT code gives the electrons' response and force constants. A repeat uses VASP. Our own scripts take slopes where runs give only forces or Berry phases, impose symmetry and sum rules, find the modes, and apply Gonze and Lee's formulas."}, "notes": ["Our DFT code calculated the response to a field and the vibrations at Γ by perturbation theory in BLYP, for the relaxed crystal, in its magnetic order."], "values": {"electronic_permittivity": 4.9, "static_permittivity": 33.5, "refractive_index": 2.213, "birefringence": 0.06, "lowest_optical_vibration_at_Γ_in_cm⁻¹": 79, "highest_vibration_at_Γ_without_the_longitudinal_shift_in_cm⁻¹": 618, "highest_vibration_at_Γ_with_the_longitudinal_shift_in_cm⁻¹": 630}, "structure": {"cell": {"a": 5.824, "b": 8.104, "c": 5.561}, "sites": [["Gd", "4c", 0.0586, 0.25, 0.4818], ["Sc", "4a", 0, 0, 0], ["O", "4c", 0.4477, 0.25, 0.6239], ["O", "8d", 0.1962, 0.5651, 0.6944]], "relaxed_in": "BLYP", "starting_structure": "a measured one from the Crystallography Open Database"}, "notes_on_the_results": {"notes": ["Electronic permittivity ε∞, with the ions held: 4.97 along a, 4.73 along b and 4.99 along c, with a mean of 4.90. Well below the gap and above the vibrations, the mean gives a refractive index of 2.213, and the birefringence is 0.060.", "Born charges in e, as means over directions: Gd +3.95 (principal values +3.58, +3.92 and +4.33), Sc +4.07, O1 −2.68 (principal values −3.04, −3.04 and −1.98), O2 −2.67 (principal values −3.31, −2.55 and −2.15).", "Static permittivity, with the ions free and the cell held: 27.4 along a, 41.1 along b and 31.8 along c, with a mean of 33.5. Of the 28.6 that the ions add to the mean, 7.96 comes from the vibration at 103 cm⁻¹ (kinetic energy 71% O and 20% Gd), 4.38 from that at 154 cm⁻¹ (54% O, 30% Gd and 16% Sc) and 2.77 from that at 253 cm⁻¹ (77% Sc and 22% O). The lowest vibration that adds 0.1 or more is at 89 cm⁻¹ (82% Gd and 13% Sc), and adds 0.32. The polar vibrations' mean frequency, weighted by what each adds and taken over inverse squares, is 149 cm⁻¹.", "Optical vibrations at Γ, without the longitudinal shift, run from 79 to 618 cm⁻¹, and number 57. The lowest one's kinetic energy is 78% Gd and 16% O, and the highest one's 100% O. With the field that a long polar wave brings, the highest frequency in any direction is 630 cm⁻¹, and that vibration's kinetic energy is 76% O and 20% Sc."]}, "run_times": {"this_calculation": ["Our DFT code, BLYP DFPT Γ-point phonons, permittivity and Born charges with their ground state (20 atoms, 36 k-points, 144-point k-mesh for the field's response in a reduced basis, spin-polarised): 20 min on 16 vCPUs (Intel Xeon)."]}}